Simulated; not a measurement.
{"formula": "Pr2Bi", "space_group": "I4/mmm", "property": "magnetic moments under pressure", "method": {"name": "r²SCAN+rVV10, from cells of slightly less and more volume with the shape and atoms relaxed, at 0 K", "program": "our DFT code", "known_error": "In our tests of r²SCAN on three strongly magnetic metals, the net moment's fall with pressure was within 12% of the measured one in two of them, but three times too small in YFe₂, and in 29 crystals whose d ln m/d ln V was 1 or more, another meta-GGA found no magnetic order in half, and typically differed by a factor of two in the rest; none of those tests used our PAW files with 4f in the core."}, "notes": ["The values leave out spin–orbit coupling.", "The remaining notes are on the crystal's structure and ground state.", "Pr is calculated as trivalent, with its 4f electrons held in the core, so their moment and levels are left out. Its PAW file is pslibrary's, regenerated with an added f projector that was set by agreement with VASP.", "The ground state's values with spin–orbit coupling are our DFT code's without it, plus the changes that VASP finds in r²SCAN, since our DFT code can't add it with our PAW files that hold 4f electrons in the core."], "caution": "The crystal's structure or ground state is in some doubt; see the notes after the results.", "values": {"log_moment_slope_with_log_volume": 1.75, "hydrostatic_bulk_modulus_GPa": 56.2}, "structure": {"cell": {"a": 4.632, "c": 18.217}, "sites": [["Pr", "4c", 0, 0.5, 0], ["Pr", "4e", 0, 0, 0.18], ["Bi", "4e", 0, 0, 0.3619]], "relaxed_in": "r²SCAN+rVV10", "starting_structure": "a calculated one from the Materials Project"}, "ground_state": {"method": "r²SCAN+rVV10", "program": "our DFT code", "energy_above_hull_meV_per_atom": 0, "magnetic_order_without_4f_moments": "ferromagnetic", "kind_of_order_is_decided_in_this_method": false}, "notes_on_the_results": {"notes": ["With 2% less and more volume (steps of 0.02 in ln V), and the shape and atoms relaxed, in the same magnetic order, the pressure changes by +1.17 and −1.07 GPa, which is a bulk modulus of 56.2 GPa. Each 1% of volume changes a by 0.37% and c by 0.25%.", "The integral of the spin density's size, which is 0.29 μB per atom, changes by −3.37% when squeezed and by +3.62% when stretched, so d ln m/d ln V is 1.75. The net moment changes by −0.025 and +0.027 μB per formula unit.", "The remaining notes are on the crystal's structure and ground state.", "The magnetic order is undecided, since the lowest states are too close to rank with confidence. DFT often gives a metal weak moments, outside its 4f shells, that the real one lacks, so this one's may not be real."]}, "run_times": {"this_property": ["Our DFT code, r²SCAN+rVV10 relaxation in a fixed cell, 7 runs (6 atoms, 512 k-points, spin-polarised): from 18 s (2 steps) to 33 s (3 steps) on 16 vCPUs (AMD EPYC), summing to 2.7 min."]}}